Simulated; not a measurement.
{"property": "binding energies and charge levels of a defect pair", "host": "zinc-blende CdTe", "formula": "CdTe", "space_group": "F-43m", "defect": "Ag on a site of Cd next to In on a site of Cd", "symbol": "Ag_Cd–In_Cd", "method": "The defects' values and the gaps are calculated by DFT, and not measured. The main ones are the hybrid HSE06's, with r²SCAN's beside them where those were obtained. The program is the DFT code, a plane-wave PAW code, at 420 eV, with one mean-value k-point in each supercell. In every functional the cell is held at r²SCAN's lattice, and the host's sites and the distances between them are r²SCAN's. At each charge r²SCAN relaxed many starts in the small cell (sites, bonds made or broken, spins and random moves), and the best of those in the main cell. HSE06 then relaxed the best few at the charges that might be stable, with further starts where a carrier might settle on one atom. Charged cells have Kumagai and Oba's correction (Phys. Rev. B 89, 195205), by our own code, with the static permittivity. Band edges are the perfect crystal's in the same functional, a hybrid's from a coarse mesh plus r²SCAN's change to a fine one, and they aren't shifted to the measured gap. As a check of the size, r²SCAN's lowest structures were relaxed again in the large cell. There is no spin–orbit coupling, dispersion term or vibrational energy. Each run's spin is collinear and fixed. Open shells with no net spin were tried only on dangling bonds in a covalent crystal, or where some moments had turned over by themselves. Holes on separate anions were mostly tried only with parallel spins, so their net spin is undecided.", "known_error": "Against 60 measured levels of pairs, most of them in Si and none a deep one in an oxide, this method's HSE06 missed by 0.09 eV on average and by at most 0.42, so close levels or spins may be in the wrong order, and 14 of the 60 came out metastable or at or beyond a band's edge. Against 18 measured binding energies HSE06 missed by 0.21 eV on average and by at most 0.74, nearly always binding too strongly. Other functionals' values weren't checked against measurements. Levels in wide-gap oxides and nitrides are probably less sure, since they move with the share of exact exchange. The large cell moved about 95% of r²SCAN's levels and bindings by 0.09 eV or less, though it tends to move a layered host's further. Searching 61 defects again, with three times the random moves, found a lower state in HSE06 for 5 of them, by 0.2 to 0.5 eV, and at 7 of 183 stable charges.", "definitions": "The two parts are nearest neighbours of their kinds of site, and an interstitial lies beside its partner or on an atom beside it. A binding energy is the separate parts' energy less the pair's, so it's positive where they attract. At a fixed charge the parts share it in the cheapest way that their counted states allow, which may leave a hole (h⁺) or an electron (e⁻) to the crystal. At a given Fermi level each has its own stable charge, and electrons come and go at that level. A neutral defect is the lowest of its neutral state and its charged ones with their carriers given to the crystal, at the band's edge or self-trapped. Each charge has the lowest sites, shape and spin that were found for it, so a level may join states on unlike sites. Levels are thermodynamic. Stable charges, structures and unlabelled values are HSE06's. A level at or just beyond an edge is of a localised state, and may lie inside the real gap, above all where HSE06's is too narrow. Another functional's values are for the same charges, from its own valence band, and may lie outside its own gap. They're left out where no such state was obtained in it, or its lowest isn't counted. A state isn't counted if a carrier has over 30% of its weight spread on the far half of the atoms, so shallow, hydrogen-like levels are missing, and such a donor or acceptor shows as charged across the gap. Nor is one in which the host breaks down at an extreme charge, by joining its anions with more holes than the parts bring or by further atoms leaving their sites, though most that have a milder charge's shape do count, as do most pairs with v_O at +2. Such states weren't searched in full. A state's energy is its cell's less the perfect cell's, with its electrons exchanged at the valence band's top and no reservoir for its atoms. Its nearest atoms are in Å from its middle. An atom's moment is the spin in its share of the cell, which can be a neighbour's dangling bond's. A small v is a vacancy.", "notes_with_values_in_HSE06_unless_they_name_another_method": [], "band_gap_eV": {"HSE06": 1.51, "r2SCAN": 1.17}, "binding_energies": {"at_fixed_charge": [{"reaction": "Ag_Cd(-1) + In_Cd(+1) → Ag_Cd–In_Cd(0)", "binding_eV": {"HSE06": 0.32, "r2SCAN": 0.31, "r2SCAN_in_the_large_cell": 0.31}}], "by_fermi_level_in_HSE06": [{"fermi_level": "the valence band's top", "reaction": "Ag_Cd(0) + In_Cd(+1) + e⁻ → Ag_Cd–In_Cd(0)", "binding_eV": {"HSE06": 0.16}}, {"fermi_level": "mid-gap", "reaction": "Ag_Cd(-1) + In_Cd(+1) → Ag_Cd–In_Cd(0)", "binding_eV": {"HSE06": 0.32}}, {"fermi_level": "the conduction band's bottom", "reaction": "Ag_Cd(-1) + In_Cd(+1) → Ag_Cd–In_Cd(0)", "binding_eV": {"HSE06": 0.32}}], "between_neutral_defects_in_HSE06": {"binding_eV": {"HSE06": 1.68}, "with_their_carriers_in_the_crystal": ["In_Cd(+1)"]}}, "stable_charges_in_HSE06": [0], "charge_transition_levels": [], "parts_alone": {"Ag_Cd": {"stable_charges_in_HSE06": [0, -1], "charge_transition_levels": [{"transition": "(0/-1)", "above_valence_band_eV": {"HSE06": 0.16}, "below_conduction_band_in_HSE06_eV": 1.35}]}, "In_Cd": {"stable_charges_in_HSE06": [1], "charge_transition_levels": []}}, "states": [{"method": "HSE06", "charge": 1, "stable_for_fermi_levels_eV": null, "net_spin_μB": 1, "structure": "One Ag lies on a 4-fold site of Cd, with 4 Te at 2.77 to 2.83 Å. One In lies on a 4-fold site of Cd, with 4 Te at 2.79 to 2.83 Å. Those two atoms are 4.63 Å apart. Its largest moments, in μB, are 0.14 on Te and 0.10 on Te.", "energy_eV": {"HSE06": 3321.744}, "of_which_Kumagai_Oba_correction_eV": 0.061}, {"method": "HSE06", "charge": 0, "stable_for_fermi_levels_eV": [0.0, 1.51], "net_spin_μB": 0, "structure": "One Ag lies on a 4-fold site of Cd, with 4 Te at 2.79 to 2.84 Å. One In lies on a 4-fold site of Cd, with 4 Te at 2.79 to 2.83 Å. Those two atoms are 4.62 Å apart.", "energy_eV": {"HSE06": 3321.699}, "of_which_Kumagai_Oba_correction_eV": 0, "nearest_atoms": ["Ag -1.63 0.03 1.63", "In 1.63 -0.03 -1.63", "Te 0.01 -1.60 -0.01", "Te -3.26 1.62 0.01", "Te -0.01 1.62 3.26", "Te -3.23 -1.61 3.23", "Te 0.02 1.63 -3.26", "Te 3.29 -1.62 -3.29", "Te 3.27 1.63 -0.02"]}], "search": {"charges_tried": [-2, -1, 0, 1, 2], "r2SCAN_relaxations_in_the_small_cell": 252, "r2SCAN_relaxations_in_the_main_cell": 12, "HSE06_relaxations": 3}, "host_crystal": {"lattice": "relaxed in r²SCAN", "primitive_cell_Å": ["3.2787 -3.2787 0.0000", "-3.2787 0.0000 -3.2787", "3.2787 3.2787 0.0000"], "atoms_Å": ["Cd 0.0000 0.0000 0.0000", "Te 1.6394 -1.6394 -1.6393"], "static_permittivity_in_r2SCAN_xx_yy_zz": [10.7, 10.7, 10.7], "supercells": {"small": {"atoms": 64, "nearest_image_Å": 13.1}, "main": {"atoms": 216, "nearest_image_Å": 19.7, "matrix": [[-3, -6, -3], [-3, 0, 3], [-3, 0, -3]], "k_point": [0.23, -0.23, -0.25]}, "large": {"atoms": 304, "nearest_image_Å": 24.1}}}, "run_times": ["search of many r²SCAN relaxations, four at a time, in the small cell, 9 runs (64 atoms): 2,228 to 5,351 s each on 16 vCPUs (AMD EPYC).", "r²SCAN relaxation, in the main cell, 13 runs: 7 to 41 s each on one H100.", "HSE06 band edges, in the primitive cell (2 atoms): 16 s on 32 vCPUs (AMD EPYC).", "r²SCAN band edges, in the primitive cell, 2 runs (2 atoms): 8 to 29 s each on 32 vCPUs (AMD EPYC).", "HSE06 relaxation, in the main cell, 4 runs: 29 to 100 s each on one H100.", "r²SCAN relaxation, in the large cell, 2 runs: 12 to 17 s each on one H100."]}